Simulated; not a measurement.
{"formula": "Cs2SnBr6", "space_group": "Fm-3m", "property": "electric field gradients and quadrupole couplings", "method": {"name": "r²SCAN+rVV10", "program": "dft", "known_error": "In our tests on 74 crystals, 83 quadrupole couplings of various elements lay typically 10% from the measured ones, and within 25% four times in five, though small ones can be far off."}, "notes": ["The gradients are for atoms at rest. Vzz is the tensor's principal value of largest size. A coupling is the size of eQVzz/h, for the isotope's tabulated quadrupole moment Q (Stone, IAEA, INDC(NDS)-0833, 2021).", "Spin–orbit coupling is left out, which can move the gradients at and beside Sn. In our tests it moved some heavy elements' by next to nothing, and Bi's in Bi₂Se₃ by over half.", "The remaining notes are on the crystal's structure and ground state.", "The gap of a halide in r²SCAN+rVV10 is typically 25 to 35% too narrow, by our tests."], "structure": {"cell": {"a": 10.778}, "sites": [["Cs", "8c", 0.25, 0.25, 0.25], ["Sn", "4a", 0, 0, 0], ["Br", "24e", 0.2434, 0, 0]], "relaxed_in": "r²SCAN+rVV10", "starting_structure": "a calculated one from the Materials Project"}, "values": {"sites": {"Cs": {"Vzz_1e21_V_per_m2": 0.0}, "Sn": {"Vzz_1e21_V_per_m2": 0.0}, "Br": {"Vzz_1e21_V_per_m2": 36.4, "asymmetry": 0.0, "Vzz_axis": "along ⟨100⟩ (towards a neighbouring Sn)", "isotope": "79Br", "quadrupole_coupling_size_MHz": 272, "highest_NQR_line_MHz": 136}}}, "ground_state": {"method": "r²SCAN+rVV10", "program": "dft", "energy_above_hull_meV_per_atom": 0, "magnetic_order": "none"}, "notes_on_the_results": {"notes": ["Among the atoms of Br, Vzz lies along 3 different directions.", "By Löwdin's projections, Br's p orbital along the axis of Vzz holds 1.56 electrons, and the two across it 1.88 each on average. These counts move charge from anions to cations, so they compare only between sites with like neighbours, and to about 0.03 electron. In our tests such counts followed large changes of a gradient, but not always those of about 10%."]}, "run_times": {"this_property": ["r²SCAN+rVV10 single point with electric field gradients (9 atoms, 5×5×5 k-mesh): 9 s on 4 vCPUs (AMD EPYC).", "r²SCAN+rVV10 single point (9 atoms, 5×5×5 k-mesh): 9 s on 4 vCPUs (AMD EPYC).", "Together these used 72 vCPU-seconds."]}}